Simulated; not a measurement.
{"formula": "TeSeO4", "space_group": "Cc", "property": "electronic permittivity and Born charges", "method": {"name": "HSE06 perturbation theory, with the ions held, on the structure from r²SCAN", "program": "dft", "known_error": "In our tests of HSE06 on 19 crystals without moments, the electronic permittivity was typically 2% from the measured one, and at worst 35% too low."}, "notes": ["The indices and the reflectance, at normal incidence, hold well below the gap and above the vibrations, and the polarisability is by Clausius and Mossotti's relation. A single permittivity is a mean over directions, and the single index and the reflectance follow from the mean electronic permittivity. The principal indices are listed lowest first, and the birefringence is their spread.", "Tensors have x along a and y in the plane of a and b, and a Born tensor is that of the atom at its site's listed position, with a row for each direction of the field. An element's sites are numbered in the structure's order.", "The structure's stability wasn't tested in HSE06.", "The values leave out spin–orbit coupling.", "The remaining notes are on the crystal's structure and ground state.", "The gap in r²SCAN is typically 20 to 30% too narrow, by our tests.", "With spin–orbit coupling a gap in r²SCAN is usually too narrow, so it needn't be nearer the real one than the gap without."], "values": {"electronic_permittivity": 4.11, "refractive_index": 2.03, "principal_refractive_indices": [1.815, 2.033, 2.216], "birefringence": 0.4, "reflectance_below_the_gap": 0.115, "electronic_polarisability_Å3_per_formula_unit": 11.5, "electronic_permittivity_tensor": [[4.41, 0, 0.75], [0, 4.13, 0], [0.75, 0, 3.8]], "born_charges_e": [{"site": "Te", "mean": 5.74, "tensor": [[6.34, -0.61, 1.42], [-0.34, 5.69, 0.5], [1.41, 0.88, 5.19]]}, {"site": "Se", "mean": 3.1, "tensor": [[3.34, 0.09, 0.85], [0.72, 3.42, -1.1], [0.89, -0.24, 2.56]]}, {"site": "O1", "mean": -2.26, "tensor": [[-4.57, -0.03, -0.53], [-0.97, -0.96, -0.03], [-1.96, 0, -1.25]]}, {"site": "O2", "mean": -2.26, "tensor": [[-2.65, -0.03, -2.76], [-0.4, -0.97, -0.89], [-1.36, -0.04, -3.16]]}, {"site": "O3", "mean": -2.35, "tensor": [[-1.53, 0.77, 0.81], [0.5, -3.27, -0.78], [0.81, -1.18, -2.24]]}, {"site": "O4", "mean": -1.98, "tensor": [[-0.93, -0.04, 0.2], [-0.51, -3.91, 0.79], [0.21, 0.08, -1.09]]}]}, "structure": {"cell": {"a": 8.078, "b": 12.558, "c": 4.461, "beta": 123.4}, "sites": [["Te", "4a", 0, 0.1107, 0], ["Se", "4a", 0.0015, 0.3777, 0.2584], ["O", "4a", 0.1882, 0.3902, 0.1808], ["O", "4a", 0.3147, 0.1068, 0.3124], ["O", "4a", 0.4979, 0.4528, 0.885], ["O", "4a", 0.4988, 0.2544, 0.8238]], "relaxed_in": "r²SCAN", "starting_structure": "a measured one from the Crystallography Open Database"}, "ground_state": {"method": "r²SCAN", "program": "dft", "energy_above_hull_meV_per_atom": 0, "magnetic_order": "none"}, "notes_on_the_results": {"notes": ["The field's k-mesh was a little too coarse. So the response is corrected by two thirds of the change that r²SCAN shows from that mesh to a converged one, since HSE06's electronic permittivity changed by about that share in our tests. Uncorrected, its mean is 4.03.", "The remaining notes are on the crystal's structure and ground state.", "The crystal's structure is within 0.1 Å of space group Ima2.", "The crystal's relaxation began in space group P1 with 12 atoms in the primitive cell, and ended within 0.03 Å of the higher symmetry of space group Cc."]}, "run_times": {"this_property": ["HSE06 single point (12 atoms, 16 k-points): 26 s on 16 vCPUs (AMD EPYC).", "HSE06 DFPT permittivity and Born charges with their ground state (12 atoms, 16 k-points): 3.9 min on 16 vCPUs (AMD EPYC).", "r²SCAN DFPT permittivity and Born charges with their ground state, 2 runs (12 atoms): 29 s (16 k-points) and 2.8 min (45 k-points, 96-point k-mesh for the field's response in a reduced basis) on 16 vCPUs (AMD EPYC).", "Together these used 2.0 vCPU-hours."]}}